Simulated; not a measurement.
{"series": "A film of polar (Pca2₁) Hf₀.₅Zr₀.₅O₂ (001), 8 cation planes thick, at the polar bulk's lattice, between O-ended IrO₂(100) electrodes", "what_changes": "the amount of O at the top face", "about": "These values are gathered from the members' own records, and the series may have further members that aren't given here. A pair of members is compared in the methods that have both. The methods disagree on it if two put it in opposite orders, each by more than any stated margin, and it's otherwise too close to tell if one is within that margin. Signs are counted likewise. A percentage is null where the mean size is within the margin. Agreement between methods doesn't show that they're right.", "quantities": [{"quantity": "the electron barrier at the top electrode, with the polarisation pointing away from it, with HSE06's band edges, in eV", "methods_and_checks": ["Each is a shorted, periodic stack at 0 K, relaxed in r²SCAN+rVV10 in VASP from one domain, with interfaces that the learned potential PET-MAD proposed. The other methods are single points on that structure. The electrodes are strained onto the film, by amounts and in cells that can differ between members. An alloy is one ordered arrangement. A stack with an electrode of pure Fe, Co or Ni has collinear spin, and any other has no spin, even if it's magnetic. A barrier is the distance from the Fermi level to the film's band edge, extrapolated to its outermost cations along the straight line of the electrostatic potential at its middle's atoms, whose slope is the field. In a polar (001) fluorite that line is fitted with a tail from each face, which falls to 31% a plane, so its field is the one that the middle would have without the faces' distortions. The values with HSE06's edges are r²SCAN+rVV10's, moved by HSE06's shift of the edge in the film's bulk, so for one bulk their changes are r²SCAN+rVV10's own. These ideal interfaces miss our marks against measured ones, which are rough, oxidised and full of defects. Our 52 barriers with HSE06's edges are a mean of 0.6 eV (28%) off, counting three that we couldn't calculate as wholly wrong, and their changes between electrodes 0.47 eV (94%), with 71% of signs right. In GaN the Fermi level always came out too near the valence band, by up to 1.2 eV. In our own tests, HSE06 in the whole stack differed from its edges alone by a mean of 0.15 eV, and by up to 0.7 (25%). An electrode twice as thick moved two stacks' barriers by up to 0.07 eV (3%), and Quantum ESPRESSO matched VASP's PBEsol barriers to a mean of 0.01 eV (under 1%). Faces of nearly the same energy can have very different barriers, and the search can miss a lower one. Between HfO₂, Hf₀.₅Zr₀.₅O₂ and ZrO₂ on one electrode, beyond the usual shift between those films, 30% of the barriers differed by over 0.25 eV (14% of their mean), and the worst by 2.5 eV, which can reverse the change on switching. So such a difference may come from the face that was found, and not from the film or electrode."], "members": [{"member": "1 O removed for each outermost cation", "note": "Polarised upwards: Its middle stays polar on the whole, but some of its inner layers became tetragonal or distorted. The film is reconstructed at both faces, which can move a barrier by several tenths of an eV. It has doubts on a distorted electrode.", "HSE06's edges on r²SCAN+rVV10's line-up": 2.81}, {"member": "1/2 O removed for each outermost cation", "note": "The film is reconstructed at both faces, which can move a barrier by several tenths of an eV. It has doubts on a distorted electrode.", "HSE06's edges on r²SCAN+rVV10's line-up": 2.83}, {"member": "no change", "note": "The film is reconstructed at both faces, which can move a barrier by several tenths of an eV.", "HSE06's edges on r²SCAN+rVV10's line-up": 4.02}, {"member": "1 O added for each outermost cation", "note": "The film is reconstructed at both faces, which can move a barrier by several tenths of an eV. It has doubts on spin. ", "HSE06's edges on r²SCAN+rVV10's line-up": 4.3}]}, {"quantity": "the electron barrier at the top electrode, with the polarisation pointing away from it, in eV", "methods_and_checks": ["Each is a shorted, periodic stack at 0 K, relaxed in r²SCAN+rVV10 in VASP from one domain, with interfaces that the learned potential PET-MAD proposed. The other methods are single points on that structure. The electrodes are strained onto the film, by amounts and in cells that can differ between members. An alloy is one ordered arrangement. A stack with an electrode of pure Fe, Co or Ni has collinear spin, and any other has no spin, even if it's magnetic. A barrier is the distance from the Fermi level to the film's band edge, extrapolated to its outermost cations along the straight line of the electrostatic potential at its middle's atoms, whose slope is the field. In a polar (001) fluorite that line is fitted with a tail from each face, which falls to 31% a plane, so its field is the one that the middle would have without the faces' distortions. These ideal interfaces miss our marks against measured ones, which are rough, oxidised and full of defects. Our 52 barriers with HSE06's edges are a mean of 0.6 eV (28%) off, counting three that we couldn't calculate as wholly wrong, and their changes between electrodes 0.47 eV (94%), with 71% of signs right. In GaN the Fermi level always came out too near the valence band, by up to 1.2 eV. In our own tests, HSE06 in the whole stack differed from its edges alone by a mean of 0.15 eV, and by up to 0.7 (25%). An electrode twice as thick moved two stacks' barriers by up to 0.07 eV (3%), and Quantum ESPRESSO matched VASP's PBEsol barriers to a mean of 0.01 eV (under 1%). Faces of nearly the same energy can have very different barriers, and the search can miss a lower one. Between HfO₂, Hf₀.₅Zr₀.₅O₂ and ZrO₂ on one electrode, beyond the usual shift between those films, 30% of the barriers differed by over 0.25 eV (14% of their mean), and the worst by 2.5 eV, which can reverse the change on switching. So such a difference may come from the face that was found, and not from the film or electrode."], "members": [{"member": "1 O removed for each outermost cation", "note": "Polarised upwards: Its middle stays polar on the whole, but some of its inner layers became tetragonal or distorted. The film is reconstructed at both faces, which can move a barrier by several tenths of an eV. It has doubts on a distorted electrode.", "r²SCAN+rVV10": 2.38, "PBEsol": 2.03, "LDA": 1.97, "RPBE": 2.11, "TASK": 2.83}, {"member": "1/2 O removed for each outermost cation", "note": "The film is reconstructed at both faces, which can move a barrier by several tenths of an eV. It has doubts on a distorted electrode.", "r²SCAN+rVV10": 2.41, "PBEsol": 2.01, "LDA": 1.98, "RPBE": 2.11, "TASK": 2.87}, {"member": "no change", "note": "The film is reconstructed at both faces, which can move a barrier by several tenths of an eV.", "r²SCAN+rVV10": 3.6, "PBEsol": 3.09, "LDA": 3.05, "RPBE": 3.2, "TASK": 4.2}, {"member": "1 O added for each outermost cation", "note": "The film is reconstructed at both faces, which can move a barrier by several tenths of an eV. It has doubts on spin. ", "r²SCAN+rVV10": 3.88, "PBEsol": 3.34, "LDA": 3.31, "RPBE": 3.46, "TASK": 4.5}], "agreement": {"margin": 0.05, "all methods": {"on_each_member's_sign": {"agree": 4, "disagree": 0}, "on_each_pair's_order": {"agree": 5, "disagree": 0, "too_close_to_tell": 1}}, "PBEsol against r²SCAN+rVV10": {"on_each_member's_sign": {"agree": 4, "disagree": 0}, "on_each_pair's_order": {"agree": 5, "disagree": 0, "too_close_to_tell": 1}, "mean_difference": -0.45, "mean_absolute_difference_as_percent_of_the_mean_size": 14.7, "mean_absolute_difference_in_changes_between_members_as_percent_of_their_mean_size": 12.0}, "LDA against r²SCAN+rVV10": {"on_each_member's_sign": {"agree": 4, "disagree": 0}, "on_each_pair's_order": {"agree": 5, "disagree": 0, "too_close_to_tell": 1}, "mean_difference": -0.49, "mean_absolute_difference_as_percent_of_the_mean_size": 16.0, "mean_absolute_difference_in_changes_between_members_as_percent_of_their_mean_size": 10.5}, "RPBE against r²SCAN+rVV10": {"on_each_member's_sign": {"agree": 4, "disagree": 0}, "on_each_pair's_order": {"agree": 5, "disagree": 0, "too_close_to_tell": 1}, "mean_difference": -0.348, "mean_absolute_difference_as_percent_of_the_mean_size": 11.3, "mean_absolute_difference_in_changes_between_members_as_percent_of_their_mean_size": 9.7}, "TASK against r²SCAN+rVV10": {"on_each_member's_sign": {"agree": 4, "disagree": 0}, "on_each_pair's_order": {"agree": 5, "disagree": 0, "too_close_to_tell": 1}, "mean_difference": 0.533, "mean_absolute_difference_as_percent_of_the_mean_size": 17.4, "mean_absolute_difference_in_changes_between_members_as_percent_of_their_mean_size": 11.4}}}, {"quantity": "the upward polarisation in the film's middle, as a share of the bulk's at the same strain, after relaxing from the upward state", "methods_and_checks": ["Each is a shorted, periodic stack at 0 K, relaxed in r²SCAN+rVV10 in VASP from one domain, with interfaces that the learned potential PET-MAD proposed. The other methods are single points on that structure. The electrodes are strained onto the film, by amounts and in cells that can differ between members. An alloy is one ordered arrangement. A stack with an electrode of pure Fe, Co or Ni has collinear spin, and any other has no spin, even if it's magnetic. The barriers' changes on switching also miss our mark. Eight are a mean of 0.7 eV (130%) from measured ones, which is worse than guessing no change. SrRuO₃'s screening length on BaTiO₃ is 2.1 and 3.4 times two measured ones. An electrode twice as thick moved two stacks' changes by 0.05 eV (14 and 10%). Faces of nearly the same energy can have very different barriers, and the search can miss a lower one. Between HfO₂, Hf₀.₅Zr₀.₅O₂ and ZrO₂ on one electrode, beyond the usual shift between those films, 30% of the barriers differed by over 0.25 eV (14% of their mean), and the worst by 2.5 eV, which can reverse the change on switching. So such a difference may come from the face that was found, and not from the film or electrode."], "members": [{"member": "1 O removed for each outermost cation", "note": "Polarised upwards: Its middle stays polar on the whole, but some of its inner layers became tetragonal or distorted. The film is reconstructed at both faces, which can move a barrier by several tenths of an eV. It has doubts on a distorted electrode.", "r²SCAN+rVV10": 0.5}, {"member": "1/2 O removed for each outermost cation", "note": "The film is reconstructed at both faces, which can move a barrier by several tenths of an eV. It has doubts on a distorted electrode.", "r²SCAN+rVV10": 0.58}, {"member": "no change", "note": "The film is reconstructed at both faces, which can move a barrier by several tenths of an eV.", "r²SCAN+rVV10": 0.58}, {"member": "1/2 O added for each outermost cation", "note": "Polarised downwards: Its polarisation reversed. The film is reconstructed at both faces, which can move a barrier by several tenths of an eV.", "r²SCAN+rVV10": 1.11}, {"member": "1 O added for each outermost cation", "note": "The film is reconstructed at both faces, which can move a barrier by several tenths of an eV. It has doubts on spin. ", "r²SCAN+rVV10": 1.21}]}, {"quantity": "the downward polarisation in the film's middle, as a share of the bulk's at the same strain, after relaxing from the downward state", "methods_and_checks": ["Each is a shorted, periodic stack at 0 K, relaxed in r²SCAN+rVV10 in VASP from one domain, with interfaces that the learned potential PET-MAD proposed. The other methods are single points on that structure. The electrodes are strained onto the film, by amounts and in cells that can differ between members. An alloy is one ordered arrangement. A stack with an electrode of pure Fe, Co or Ni has collinear spin, and any other has no spin, even if it's magnetic. The barriers' changes on switching also miss our mark. Eight are a mean of 0.7 eV (130%) from measured ones, which is worse than guessing no change. SrRuO₃'s screening length on BaTiO₃ is 2.1 and 3.4 times two measured ones. An electrode twice as thick moved two stacks' changes by 0.05 eV (14 and 10%). Faces of nearly the same energy can have very different barriers, and the search can miss a lower one. Between HfO₂, Hf₀.₅Zr₀.₅O₂ and ZrO₂ on one electrode, beyond the usual shift between those films, 30% of the barriers differed by over 0.25 eV (14% of their mean), and the worst by 2.5 eV, which can reverse the change on switching. So such a difference may come from the face that was found, and not from the film or electrode."], "members": [{"member": "1 O removed for each outermost cation", "note": "Polarised upwards: Its middle stays polar on the whole, but some of its inner layers became tetragonal or distorted. The film is reconstructed at both faces, which can move a barrier by several tenths of an eV. It has doubts on a distorted electrode.", "r²SCAN+rVV10": 0.83}, {"member": "1/2 O removed for each outermost cation", "note": "The film is reconstructed at both faces, which can move a barrier by several tenths of an eV. It has doubts on a distorted electrode.", "r²SCAN+rVV10": 0.83}, {"member": "1/2 O added for each outermost cation", "note": "Polarised downwards: Its polarisation reversed. The film is reconstructed at both faces, which can move a barrier by several tenths of an eV.", "r²SCAN+rVV10": -0.79}, {"member": "1 O added for each outermost cation", "note": "The film is reconstructed at both faces, which can move a barrier by several tenths of an eV. It has doubts on spin. ", "r²SCAN+rVV10": 0.54}]}, {"quantity": "the energy of the change, with the film polarised downwards, in eV for each atom or OH added, removed or replaced, against the gases' molecules", "methods_and_checks": ["Each is a shorted, periodic stack at 0 K, relaxed in r²SCAN+rVV10 in VASP from one domain, with interfaces that the learned potential PET-MAD proposed. The other methods are single points on that structure. The electrodes are strained onto the film, by amounts and in cells that can differ between members. An alloy is one ordered arrangement. A stack with an electrode of pure Fe, Co or Ni has collinear spin, and any other has no spin, even if it's magnetic. These energies have no measured values to be checked against. Faces of nearly the same energy can have very different barriers, and the search can miss a lower one. Between HfO₂, Hf₀.₅Zr₀.₅O₂ and ZrO₂ on one electrode, beyond the usual shift between those films, 30% of the barriers differed by over 0.25 eV (14% of their mean), and the worst by 2.5 eV, which can reverse the change on switching. So such a difference may come from the face that was found, and not from the film or electrode."], "members": [{"member": "1 O removed for each outermost cation", "note": "Polarised upwards: Its middle stays polar on the whole, but some of its inner layers became tetragonal or distorted. The film is reconstructed at both faces, which can move a barrier by several tenths of an eV. It has doubts on a distorted electrode.", "r²SCAN+rVV10": 3.13, "PBEsol": 3.0, "LDA": 3.43, "RPBE": 2.42}, {"member": "1/2 O removed for each outermost cation", "note": "The film is reconstructed at both faces, which can move a barrier by several tenths of an eV. It has doubts on a distorted electrode.", "r²SCAN+rVV10": 2.66, "PBEsol": 2.67, "LDA": 3.1, "RPBE": 2.08}, {"member": "1 O added for each outermost cation", "note": "The film is reconstructed at both faces, which can move a barrier by several tenths of an eV. It has doubts on spin. ", "r²SCAN+rVV10": 0.58, "PBEsol": 0.53, "LDA": 0.19, "RPBE": 0.99}], "agreement": {"margin": 0.05, "all methods": {"on_each_member's_sign": {"agree": 3, "disagree": 0}, "on_each_pair's_order": {"agree": 3, "disagree": 0}}, "PBEsol against r²SCAN+rVV10": {"on_each_member's_sign": {"agree": 3, "disagree": 0}, "on_each_pair's_order": {"agree": 3, "disagree": 0}, "mean_difference": -0.0567, "mean_absolute_difference_as_percent_of_the_mean_size": 3.0, "mean_absolute_difference_in_changes_between_members_as_percent_of_their_mean_size": 5.5}, "LDA against r²SCAN+rVV10": {"on_each_member's_sign": {"agree": 3, "disagree": 0}, "on_each_pair's_order": {"agree": 3, "disagree": 0}, "mean_difference": 0.117, "mean_absolute_difference_as_percent_of_the_mean_size": 17.7, "mean_absolute_difference_in_changes_between_members_as_percent_of_their_mean_size": 32.5}, "RPBE against r²SCAN+rVV10": {"on_each_member's_sign": {"agree": 3, "disagree": 0}, "on_each_pair's_order": {"agree": 3, "disagree": 0}, "mean_difference": -0.293, "mean_absolute_difference_as_percent_of_the_mean_size": 26.7, "mean_absolute_difference_in_changes_between_members_as_percent_of_their_mean_size": 43.9}}}, {"quantity": "the electron barrier at the top electrode, with the polarisation pointing towards it, with HSE06's band edges, in eV", "methods_and_checks": ["Each is a shorted, periodic stack at 0 K, relaxed in r²SCAN+rVV10 in VASP from one domain, with interfaces that the learned potential PET-MAD proposed. The other methods are single points on that structure. The electrodes are strained onto the film, by amounts and in cells that can differ between members. An alloy is one ordered arrangement. A stack with an electrode of pure Fe, Co or Ni has collinear spin, and any other has no spin, even if it's magnetic. A barrier is the distance from the Fermi level to the film's band edge, extrapolated to its outermost cations along the straight line of the electrostatic potential at its middle's atoms, whose slope is the field. In a polar (001) fluorite that line is fitted with a tail from each face, which falls to 31% a plane, so its field is the one that the middle would have without the faces' distortions. The values with HSE06's edges are r²SCAN+rVV10's, moved by HSE06's shift of the edge in the film's bulk, so for one bulk their changes are r²SCAN+rVV10's own. These ideal interfaces miss our marks against measured ones, which are rough, oxidised and full of defects. Our 52 barriers with HSE06's edges are a mean of 0.6 eV (28%) off, counting three that we couldn't calculate as wholly wrong, and their changes between electrodes 0.47 eV (94%), with 71% of signs right. In GaN the Fermi level always came out too near the valence band, by up to 1.2 eV. In our own tests, HSE06 in the whole stack differed from its edges alone by a mean of 0.15 eV, and by up to 0.7 (25%). An electrode twice as thick moved two stacks' barriers by up to 0.07 eV (3%), and Quantum ESPRESSO matched VASP's PBEsol barriers to a mean of 0.01 eV (under 1%). Faces of nearly the same energy can have very different barriers, and the search can miss a lower one. Between HfO₂, Hf₀.₅Zr₀.₅O₂ and ZrO₂ on one electrode, beyond the usual shift between those films, 30% of the barriers differed by over 0.25 eV (14% of their mean), and the worst by 2.5 eV, which can reverse the change on switching. So such a difference may come from the face that was found, and not from the film or electrode."], "members": [{"member": "1/2 O removed for each outermost cation", "note": "The film is reconstructed at both faces, which can move a barrier by several tenths of an eV. It has doubts on a distorted electrode.", "HSE06's edges on r²SCAN+rVV10's line-up": 2.2}, {"member": "no change", "note": "The film is reconstructed at both faces, which can move a barrier by several tenths of an eV.", "HSE06's edges on r²SCAN+rVV10's line-up": 2.22}, {"member": "1/2 O added for each outermost cation", "note": "Polarised downwards: Its polarisation reversed. The film is reconstructed at both faces, which can move a barrier by several tenths of an eV.", "HSE06's edges on r²SCAN+rVV10's line-up": 4.87}, {"member": "1 O added for each outermost cation", "note": "The film is reconstructed at both faces, which can move a barrier by several tenths of an eV. It has doubts on spin. ", "HSE06's edges on r²SCAN+rVV10's line-up": 5.51}]}, {"quantity": "the electron barrier at the top electrode, with the polarisation pointing towards it, in eV", "methods_and_checks": ["Each is a shorted, periodic stack at 0 K, relaxed in r²SCAN+rVV10 in VASP from one domain, with interfaces that the learned potential PET-MAD proposed. The other methods are single points on that structure. The electrodes are strained onto the film, by amounts and in cells that can differ between members. An alloy is one ordered arrangement. A stack with an electrode of pure Fe, Co or Ni has collinear spin, and any other has no spin, even if it's magnetic. A barrier is the distance from the Fermi level to the film's band edge, extrapolated to its outermost cations along the straight line of the electrostatic potential at its middle's atoms, whose slope is the field. In a polar (001) fluorite that line is fitted with a tail from each face, which falls to 31% a plane, so its field is the one that the middle would have without the faces' distortions. These ideal interfaces miss our marks against measured ones, which are rough, oxidised and full of defects. Our 52 barriers with HSE06's edges are a mean of 0.6 eV (28%) off, counting three that we couldn't calculate as wholly wrong, and their changes between electrodes 0.47 eV (94%), with 71% of signs right. In GaN the Fermi level always came out too near the valence band, by up to 1.2 eV. In our own tests, HSE06 in the whole stack differed from its edges alone by a mean of 0.15 eV, and by up to 0.7 (25%). An electrode twice as thick moved two stacks' barriers by up to 0.07 eV (3%), and Quantum ESPRESSO matched VASP's PBEsol barriers to a mean of 0.01 eV (under 1%). Faces of nearly the same energy can have very different barriers, and the search can miss a lower one. Between HfO₂, Hf₀.₅Zr₀.₅O₂ and ZrO₂ on one electrode, beyond the usual shift between those films, 30% of the barriers differed by over 0.25 eV (14% of their mean), and the worst by 2.5 eV, which can reverse the change on switching. So such a difference may come from the face that was found, and not from the film or electrode."], "members": [{"member": "1/2 O removed for each outermost cation", "note": "The film is reconstructed at both faces, which can move a barrier by several tenths of an eV. It has doubts on a distorted electrode.", "r²SCAN+rVV10": 1.78, "PBEsol": 1.42, "LDA": 1.36, "RPBE": 1.51, "TASK": 2.21}, {"member": "no change", "note": "The film is reconstructed at both faces, which can move a barrier by several tenths of an eV.", "r²SCAN+rVV10": 1.8, "PBEsol": 1.43, "LDA": 1.38, "RPBE": 1.53, "TASK": 2.25}, {"member": "1/2 O added for each outermost cation", "note": "Polarised downwards: Its polarisation reversed. The film is reconstructed at both faces, which can move a barrier by several tenths of an eV.", "r²SCAN+rVV10": 4.45, "PBEsol": 3.88, "LDA": 3.84, "RPBE": 4.01, "TASK": 5.12}, {"member": "1 O added for each outermost cation", "note": "The film is reconstructed at both faces, which can move a barrier by several tenths of an eV. It has doubts on spin. ", "r²SCAN+rVV10": 5.09, "PBEsol": 4.5, "LDA": 4.45, "RPBE": 4.61, "TASK": 5.85}], "agreement": {"margin": 0.05, "all methods": {"on_each_member's_sign": {"agree": 4, "disagree": 0}, "on_each_pair's_order": {"agree": 5, "disagree": 0, "too_close_to_tell": 1}}, "PBEsol against r²SCAN+rVV10": {"on_each_member's_sign": {"agree": 4, "disagree": 0}, "on_each_pair's_order": {"agree": 5, "disagree": 0, "too_close_to_tell": 1}, "mean_difference": -0.473, "mean_absolute_difference_as_percent_of_the_mean_size": 14.4, "mean_absolute_difference_in_changes_between_members_as_percent_of_their_mean_size": 7.1}, "LDA against r²SCAN+rVV10": {"on_each_member's_sign": {"agree": 4, "disagree": 0}, "on_each_pair's_order": {"agree": 5, "disagree": 0, "too_close_to_tell": 1}, "mean_difference": -0.522, "mean_absolute_difference_as_percent_of_the_mean_size": 15.9, "mean_absolute_difference_in_changes_between_members_as_percent_of_their_mean_size": 6.8}, "RPBE against r²SCAN+rVV10": {"on_each_member's_sign": {"agree": 4, "disagree": 0}, "on_each_pair's_order": {"agree": 5, "disagree": 0, "too_close_to_tell": 1}, "mean_difference": -0.365, "mean_absolute_difference_as_percent_of_the_mean_size": 11.1, "mean_absolute_difference_in_changes_between_members_as_percent_of_their_mean_size": 6.4}, "TASK against r²SCAN+rVV10": {"on_each_member's_sign": {"agree": 4, "disagree": 0}, "on_each_pair's_order": {"agree": 5, "disagree": 0, "too_close_to_tell": 1}, "mean_difference": 0.577, "mean_absolute_difference_as_percent_of_the_mean_size": 17.6, "mean_absolute_difference_in_changes_between_members_as_percent_of_their_mean_size": 9.6}}}, {"quantity": "the top electrode's electron barrier with the polarisation pointing away from it, less that with it pointing towards it, in eV", "methods_and_checks": ["Each is a shorted, periodic stack at 0 K, relaxed in r²SCAN+rVV10 in VASP from one domain, with interfaces that the learned potential PET-MAD proposed. The other methods are single points on that structure. The electrodes are strained onto the film, by amounts and in cells that can differ between members. An alloy is one ordered arrangement. A stack with an electrode of pure Fe, Co or Ni has collinear spin, and any other has no spin, even if it's magnetic. A barrier is the distance from the Fermi level to the film's band edge, extrapolated to its outermost cations along the straight line of the electrostatic potential at its middle's atoms, whose slope is the field. In a polar (001) fluorite that line is fitted with a tail from each face, which falls to 31% a plane, so its field is the one that the middle would have without the faces' distortions. A cubic electrode on a perovskite starts from one registry in both polarities, and otherwise each polarity has its own lowest interfaces. A change in their bonding can outweigh the imperfect screening, and reverse the sign. The barriers' changes on switching also miss our mark. Eight are a mean of 0.7 eV (130%) from measured ones, which is worse than guessing no change. SrRuO₃'s screening length on BaTiO₃ is 2.1 and 3.4 times two measured ones. An electrode twice as thick moved two stacks' changes by 0.05 eV (14 and 10%). Faces of nearly the same energy can have very different barriers, and the search can miss a lower one. Between HfO₂, Hf₀.₅Zr₀.₅O₂ and ZrO₂ on one electrode, beyond the usual shift between those films, 30% of the barriers differed by over 0.25 eV (14% of their mean), and the worst by 2.5 eV, which can reverse the change on switching. So such a difference may come from the face that was found, and not from the film or electrode."], "members": [{"member": "1/2 O removed for each outermost cation", "note": "The film is reconstructed at both faces, which can move a barrier by several tenths of an eV. It has doubts on a distorted electrode.", "r²SCAN+rVV10": 0.63, "PBEsol": 0.6, "LDA": 0.61, "RPBE": 0.59, "TASK": 0.66}, {"member": "no change", "note": "The film is reconstructed at both faces, which can move a barrier by several tenths of an eV.", "r²SCAN+rVV10": 1.8, "PBEsol": 1.66, "LDA": 1.66, "RPBE": 1.67, "TASK": 1.94}, {"member": "1 O added for each outermost cation", "note": "The film is reconstructed at both faces, which can move a barrier by several tenths of an eV. It has doubts on spin. ", "r²SCAN+rVV10": -1.21, "PBEsol": -1.15, "LDA": -1.14, "RPBE": -1.16, "TASK": -1.35}], "agreement": {"margin": 0.05, "all methods": {"on_each_member's_sign": {"agree": 3, "disagree": 0}, "on_each_pair's_order": {"agree": 3, "disagree": 0}}, "PBEsol against r²SCAN+rVV10": {"on_each_member's_sign": {"agree": 3, "disagree": 0}, "on_each_pair's_order": {"agree": 3, "disagree": 0}, "mean_difference": -0.0367, "mean_absolute_difference_as_percent_of_the_mean_size": 6.3, "mean_absolute_difference_in_changes_between_members_as_percent_of_their_mean_size": 6.6}, "LDA against r²SCAN+rVV10": {"on_each_member's_sign": {"agree": 3, "disagree": 0}, "on_each_pair's_order": {"agree": 3, "disagree": 0}, "mean_difference": -0.03, "mean_absolute_difference_as_percent_of_the_mean_size": 6.3, "mean_absolute_difference_in_changes_between_members_as_percent_of_their_mean_size": 7.0}, "RPBE against r²SCAN+rVV10": {"on_each_member's_sign": {"agree": 3, "disagree": 0}, "on_each_pair's_order": {"agree": 3, "disagree": 0}, "mean_difference": -0.04, "mean_absolute_difference_as_percent_of_the_mean_size": 6.0, "mean_absolute_difference_in_changes_between_members_as_percent_of_their_mean_size": 6.0}, "TASK against r²SCAN+rVV10": {"on_each_member's_sign": {"agree": 3, "disagree": 0}, "on_each_pair's_order": {"agree": 3, "disagree": 0}, "mean_difference": 0.01, "mean_absolute_difference_as_percent_of_the_mean_size": 8.5, "mean_absolute_difference_in_changes_between_members_as_percent_of_their_mean_size": 9.3}}}, {"quantity": "the top electrode's effective screening length, in Å", "methods_and_checks": ["Each is a shorted, periodic stack at 0 K, relaxed in r²SCAN+rVV10 in VASP from one domain, with interfaces that the learned potential PET-MAD proposed. The other methods are single points on that structure. The electrodes are strained onto the film, by amounts and in cells that can differ between members. An alloy is one ordered arrangement. A stack with an electrode of pure Fe, Co or Ni has collinear spin, and any other has no spin, even if it's magnetic. A barrier is the distance from the Fermi level to the film's band edge, extrapolated to its outermost cations along the straight line of the electrostatic potential at its middle's atoms, whose slope is the field. In a polar (001) fluorite that line is fitted with a tail from each face, which falls to 31% a plane, so its field is the one that the middle would have without the faces' distortions. The effective screening length is ε₀ times the barrier's change on switching, over the displacement field's. A cubic electrode on a perovskite starts from one registry in both polarities, and otherwise each polarity has its own lowest interfaces. A change in their bonding can outweigh the imperfect screening, and reverse the sign. The barriers' changes on switching also miss our mark. Eight are a mean of 0.7 eV (130%) from measured ones, which is worse than guessing no change. SrRuO₃'s screening length on BaTiO₃ is 2.1 and 3.4 times two measured ones. An electrode twice as thick moved two stacks' changes by 0.05 eV (14 and 10%). Faces of nearly the same energy can have very different barriers, and the search can miss a lower one. Between HfO₂, Hf₀.₅Zr₀.₅O₂ and ZrO₂ on one electrode, beyond the usual shift between those films, 30% of the barriers differed by over 0.25 eV (14% of their mean), and the worst by 2.5 eV, which can reverse the change on switching. So such a difference may come from the face that was found, and not from the film or electrode."], "members": [{"member": "1/2 O removed for each outermost cation", "note": "The film is reconstructed at both faces, which can move a barrier by several tenths of an eV. It has doubts on a distorted electrode.", "r²SCAN+rVV10": 0.079}, {"member": "no change", "note": "The film is reconstructed at both faces, which can move a barrier by several tenths of an eV.", "r²SCAN+rVV10": 0.296}, {"member": "1 O added for each outermost cation", "note": "The film is reconstructed at both faces, which can move a barrier by several tenths of an eV. It has doubts on spin. ", "r²SCAN+rVV10": -0.115}]}, {"quantity": "the built-in voltage, as the top's electron barrier less the bottom's at no displacement field, in V", "methods_and_checks": ["Each is a shorted, periodic stack at 0 K, relaxed in r²SCAN+rVV10 in VASP from one domain, with interfaces that the learned potential PET-MAD proposed. The other methods are single points on that structure. The electrodes are strained onto the film, by amounts and in cells that can differ between members. An alloy is one ordered arrangement. A stack with an electrode of pure Fe, Co or Ni has collinear spin, and any other has no spin, even if it's magnetic. A barrier is the distance from the Fermi level to the film's band edge, extrapolated to its outermost cations along the straight line of the electrostatic potential at its middle's atoms, whose slope is the field. In a polar (001) fluorite that line is fitted with a tail from each face, which falls to 31% a plane, so its field is the one that the middle would have without the faces' distortions. The four built-in voltages that we checked against measurements were a mean of 1.3 V (about 190%) off, and two had the wrong sign. Faces of nearly the same energy can have very different barriers, and the search can miss a lower one. Between HfO₂, Hf₀.₅Zr₀.₅O₂ and ZrO₂ on one electrode, beyond the usual shift between those films, 30% of the barriers differed by over 0.25 eV (14% of their mean), and the worst by 2.5 eV, which can reverse the change on switching. So such a difference may come from the face that was found, and not from the film or electrode."], "members": [{"member": "1/2 O removed for each outermost cation", "note": "The film is reconstructed at both faces, which can move a barrier by several tenths of an eV. It has doubts on a distorted electrode.", "r²SCAN+rVV10": -0.78, "PBEsol": -0.7, "LDA": -0.7, "RPBE": -0.71, "TASK": -0.87}, {"member": "1 O added for each outermost cation", "note": "The film is reconstructed at both faces, which can move a barrier by several tenths of an eV. It has doubts on spin. ", "r²SCAN+rVV10": 1.86, "PBEsol": 1.73, "LDA": 1.73, "RPBE": 1.74, "TASK": 2.02}], "agreement": {"margin": 0.05, "all methods": {"on_each_member's_sign": {"agree": 2, "disagree": 0}, "on_each_pair's_order": {"agree": 1, "disagree": 0}}, "PBEsol against r²SCAN+rVV10": {"on_each_member's_sign": {"agree": 2, "disagree": 0}, "on_each_pair's_order": {"agree": 1, "disagree": 0}, "mean_difference": -0.025, "mean_absolute_difference_as_percent_of_the_mean_size": 8.0, "mean_absolute_difference_in_changes_between_members_as_percent_of_their_mean_size": 8.0}, "LDA against r²SCAN+rVV10": {"on_each_member's_sign": {"agree": 2, "disagree": 0}, "on_each_pair's_order": {"agree": 1, "disagree": 0}, "mean_difference": -0.025, "mean_absolute_difference_as_percent_of_the_mean_size": 8.0, "mean_absolute_difference_in_changes_between_members_as_percent_of_their_mean_size": 8.0}, "RPBE against r²SCAN+rVV10": {"on_each_member's_sign": {"agree": 2, "disagree": 0}, "on_each_pair's_order": {"agree": 1, "disagree": 0}, "mean_difference": -0.025, "mean_absolute_difference_as_percent_of_the_mean_size": 7.2, "mean_absolute_difference_in_changes_between_members_as_percent_of_their_mean_size": 7.2}, "TASK against r²SCAN+rVV10": {"on_each_member's_sign": {"agree": 2, "disagree": 0}, "on_each_pair's_order": {"agree": 1, "disagree": 0}, "mean_difference": 0.035, "mean_absolute_difference_as_percent_of_the_mean_size": 9.5, "mean_absolute_difference_in_changes_between_members_as_percent_of_their_mean_size": 9.5}}}, {"quantity": "the energy polarised upwards less downwards, in J/m²", "methods_and_checks": ["Each is a shorted, periodic stack at 0 K, relaxed in r²SCAN+rVV10 in VASP from one domain, with interfaces that the learned potential PET-MAD proposed. The other methods are single points on that structure. The electrodes are strained onto the film, by amounts and in cells that can differ between members. An alloy is one ordered arrangement. A stack with an electrode of pure Fe, Co or Ni has collinear spin, and any other has no spin, even if it's magnetic. These energies have no measured values to be checked against. Faces of nearly the same energy can have very different barriers, and the search can miss a lower one. Between HfO₂, Hf₀.₅Zr₀.₅O₂ and ZrO₂ on one electrode, beyond the usual shift between those films, 30% of the barriers differed by over 0.25 eV (14% of their mean), and the worst by 2.5 eV, which can reverse the change on switching. So such a difference may come from the face that was found, and not from the film or electrode."], "members": [{"member": "1/2 O removed for each outermost cation", "note": "The film is reconstructed at both faces, which can move a barrier by several tenths of an eV. It has doubts on a distorted electrode.", "r²SCAN+rVV10": 0.27, "PBEsol": 0.15, "LDA": 0.17, "RPBE": 0.13}, {"member": "1 O added for each outermost cation", "note": "The film is reconstructed at both faces, which can move a barrier by several tenths of an eV. It has doubts on spin. ", "r²SCAN+rVV10": -0.92, "PBEsol": -1.05, "LDA": -1.03, "RPBE": -1.02}], "agreement": {"margin": 0.03, "all methods": {"on_each_member's_sign": {"agree": 2, "disagree": 0}, "on_each_pair's_order": {"agree": 1, "disagree": 0}}, "PBEsol against r²SCAN+rVV10": {"on_each_member's_sign": {"agree": 2, "disagree": 0}, "on_each_pair's_order": {"agree": 1, "disagree": 0}, "mean_difference": -0.125, "mean_absolute_difference_as_percent_of_the_mean_size": 21.0, "mean_absolute_difference_in_changes_between_members_as_percent_of_their_mean_size": 0.8}, "LDA against r²SCAN+rVV10": {"on_each_member's_sign": {"agree": 2, "disagree": 0}, "on_each_pair's_order": {"agree": 1, "disagree": 0}, "mean_difference": -0.105, "mean_absolute_difference_as_percent_of_the_mean_size": 17.6, "mean_absolute_difference_in_changes_between_members_as_percent_of_their_mean_size": 0.8}, "RPBE against r²SCAN+rVV10": {"on_each_member's_sign": {"agree": 2, "disagree": 0}, "on_each_pair's_order": {"agree": 1, "disagree": 0}, "mean_difference": -0.12, "mean_absolute_difference_as_percent_of_the_mean_size": 20.2, "mean_absolute_difference_in_changes_between_members_as_percent_of_their_mean_size": 3.4}}}, {"quantity": "the energy of the change, with the film polarised upwards, in eV for each atom or OH added, removed or replaced, against the gases' molecules", "methods_and_checks": ["Each is a shorted, periodic stack at 0 K, relaxed in r²SCAN+rVV10 in VASP from one domain, with interfaces that the learned potential PET-MAD proposed. The other methods are single points on that structure. The electrodes are strained onto the film, by amounts and in cells that can differ between members. An alloy is one ordered arrangement. A stack with an electrode of pure Fe, Co or Ni has collinear spin, and any other has no spin, even if it's magnetic. These energies have no measured values to be checked against. Faces of nearly the same energy can have very different barriers, and the search can miss a lower one. Between HfO₂, Hf₀.₅Zr₀.₅O₂ and ZrO₂ on one electrode, beyond the usual shift between those films, 30% of the barriers differed by over 0.25 eV (14% of their mean), and the worst by 2.5 eV, which can reverse the change on switching. So such a difference may come from the face that was found, and not from the film or electrode."], "members": [{"member": "1/2 O removed for each outermost cation", "note": "The film is reconstructed at both faces, which can move a barrier by several tenths of an eV. It has doubts on a distorted electrode.", "r²SCAN+rVV10": 3.1, "PBEsol": 2.92, "LDA": 3.39, "RPBE": 2.29}, {"member": "1/2 O added for each outermost cation", "note": "Polarised downwards: Its polarisation reversed. The film is reconstructed at both faces, which can move a barrier by several tenths of an eV.", "r²SCAN+rVV10": -0.84, "PBEsol": -0.95, "LDA": -1.3, "RPBE": -0.36}, {"member": "1 O added for each outermost cation", "note": "The film is reconstructed at both faces, which can move a barrier by several tenths of an eV. It has doubts on spin. ", "r²SCAN+rVV10": -0.18, "PBEsol": -0.33, "LDA": -0.65, "RPBE": 0.15}], "agreement": {"margin": 0.05, "all methods": {"on_each_member's_sign": {"agree": 2, "disagree": 1}, "on_each_pair's_order": {"agree": 3, "disagree": 0}}, "PBEsol against r²SCAN+rVV10": {"on_each_member's_sign": {"agree": 3, "disagree": 0}, "on_each_pair's_order": {"agree": 3, "disagree": 0}, "mean_difference": -0.147, "mean_absolute_difference_as_percent_of_the_mean_size": 10.7, "mean_absolute_difference_in_changes_between_members_as_percent_of_their_mean_size": 1.8}, "LDA against r²SCAN+rVV10": {"on_each_member's_sign": {"agree": 3, "disagree": 0}, "on_each_pair's_order": {"agree": 3, "disagree": 0}, "mean_difference": -0.213, "mean_absolute_difference_as_percent_of_the_mean_size": 29.6, "mean_absolute_difference_in_changes_between_members_as_percent_of_their_mean_size": 19.3}, "RPBE against r²SCAN+rVV10": {"on_each_member's_sign": {"agree": 2, "disagree": 1}, "on_each_pair's_order": {"agree": 3, "disagree": 0}, "mean_difference": 0.0, "mean_absolute_difference_as_percent_of_the_mean_size": 39.3, "mean_absolute_difference_in_changes_between_members_as_percent_of_their_mean_size": 32.7}}}]}